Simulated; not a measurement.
{"formula": "ErCo3Ga2", "space_group": "P6/mmm", "property": "magnetic moments under pressure", "method": {"name": "r²SCAN, from cells of slightly less and more volume with the shape and atoms relaxed, at 0 K", "program": "our DFT code", "known_error": "In our tests of r²SCAN on three strongly magnetic metals, the net moment's fall with pressure was within 12% of the measured one in two of them, but three times too small in YFe₂, and in 29 crystals whose d ln m/d ln V was 1 or more, another meta-GGA found no magnetic order in half, and typically differed by a factor of two in the rest; none of those tests used our PAW files with 4f in the core."}, "notes": ["The remaining notes are on the crystal's structure and ground state.", "Er is calculated as trivalent, with its 4f electrons held in the core, so their moment and levels are left out. Its PAW file is pslibrary's, regenerated with an added f projector that was set by agreement with VASP.", "r²SCAN puts the magnetic metals Cr, Fe and Co too low in energy beside many of their compounds, so one that has been made can seem unstable, most of all where that element is among its competing phases.", "r²SCAN can give a metal moments that are too large, or that the real one lacks, and can choose the wrong order."], "values": {"log_moment_slope_with_log_volume": 1.48, "hydrostatic_bulk_modulus_GPa": 136}, "structure": {"cell": {"a": 8.722, "c": 3.975}, "sites": [["Er", "1a", 0, 0, 0], ["Er", "2d", "1/3", "2/3", 0.5], ["Co", "3f", 0.5, 0, 0], ["Co", "6l", 0.1852, 0.3704, 0], ["Ga", "6k", 0.3078, 0, 0.5]], "relaxed_in": "r²SCAN", "starting_structure": "a calculated one from the Materials Project"}, "ground_state": {"method": "r²SCAN", "program": "our DFT code", "energy_above_hull_meV_per_atom": 34, "magnetic_order_without_4f_moments": "antiferromagnetic"}, "notes_on_the_results": {"notes": ["With 2% less and more volume (steps of 0.02 in ln V), and the shape and atoms relaxed, in the same magnetic order, the pressure changes by +2.84 and −2.59 GPa, which is a bulk modulus of 136 GPa. Each 1% of volume changes a by 0.32% and c by 0.36%.", "The integral of the spin density's size, which is 0.84 μB per atom, changes by −3.02% when squeezed and by +2.90% when stretched, so d ln m/d ln V is 1.48.", "The remaining notes are on the crystal's structure and ground state.", "Another structure of this formula, one built by analogy with a form of TbCo₃Ga₂, in space group P-62m, lies 16 meV per atom below the crystal."]}, "run_times": {"this_property": ["Our DFT code, r²SCAN relaxation in a fixed cell, 7 runs (36 atoms, 252 k-points, spin-polarised): from 48 s (1 step) to 8.4 min (4 steps) on 16 vCPUs, summing to 21 min."]}}